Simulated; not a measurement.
{"material": "amorphous SiO₂/largely crystalline HfO₂ with an oxide layer of 50% Al and 50% Mg", "family": "dipole layers between amorphous silica and largely crystalline hafnia", "design": {"dopant": "Al", "codopant": "Mg", "share": 50}, "added_cations_1e14_per_cm2": {"Al": 3.63, "Mg": 3.63}, "method": "Learned potentials made this structure. NEP89 quenched the two films, and PET-MAD relaxed them, and then, with every mass set to 25 u, melted the middle of the stack at 5000 K, held it at 3200 K for 4.5 ps, cooled it to 1400 K in 9 ps and then to 100 K, and relaxed it. r²SCAN at 500 eV (PAW, Γ point, dipole correction) then relaxed it for up to 12 steps, towards 0.12 eV/Å. Atoms tagged 0 stayed where the potentials put them, and those tagged 2 moved as one body. The undoped stacks' and crystalline oxides' values were calculated beforehand in the DFT code, with the same PAW files. A threshold shift is the vacuum step of a blank, which is the same stack with a layer of HfO₂, less this stack's.", "check_against_measurements": "This method missed its check: for six elements, differences between mean shifts were 0.32 V off, where 0.25 was allowed and predicting no change gives 0.44. That supports a large change's direction, and not its size. The other quantities are unchecked. Measured with Al alone, in other stacks: +40 mV for each 10¹⁴/cm² (Suarez-Segovia et al., IEEE Electron Device Letters), and +0.12 V for 0.56 nm of its oxide (Zheng et al., IEEE Transactions on Electron Devices, 2022).", "limits": "There is no silicon channel, gate metal or fixed charge, and the layer was put at the interface by hand. The potentials have no explicit long-range electrostatics. PET-MAD's energies favour large dipoles more than r²SCAN's do, so it probably exaggerates differences between layers. The slab's free faces can set its gap. The melt's height is fixed by an assumed volume for each oxide, which the added thickness mostly repeats.", "note": "This is one small glass. Its step scatters from glass to glass by 0.6 to 1.2 V, depending on the layer, so only the mean of many is a prediction. A state's shares are as the DFT code divides it among the atoms, and another division would give other shares.", "zero_of_the_shifts": "The blank only adds HfO₂ to HfO₂, which should shift nothing, yet its vacuum step lies 0.26 ± 0.05 V from that of the stack with no layer, for an unknown cause. So the zero of these shifts is unsure by about that much, and those from the blank were mostly more negative than the measured ones.", "threshold_shift_of_all_cells_V": {"mean": -0.264, "standard_error": 0.083, "cells": 128, "mean_from_the_stack_with_no_layer": 0.0}, "r2SCAN": {"vacuum_step_hafnia_less_silica_eV": 0.106, "slab_gap_eV": 3.473, "highest_filled_state_shares": {"Si": 0.0, "O": 0.96, "Hf": 0.04, "Mg": 0.0, "Al": 0.0}, "lowest_empty_state_shares": {"Si": 0.15, "O": 0.61, "Hf": 0.11, "Mg": 0.11, "Al": 0.02}, "threshold_shift_V": -2.248, "largest_force_left_eV_per_angstrom": 0.083, "dopants": {"Al": {"effective_coordination_number": 3.93, "oxygen_bond_angstrom": 1.755, "share_of_its_oxygens_on_Si": 0.5, "share_of_its_oxygens_on_Hf": 0.62}, "Mg": {"effective_coordination_number": 3.9, "oxygen_bond_angstrom": 2.008, "share_of_its_oxygens_on_Si": 0.73, "share_of_its_oxygens_on_Hf": 0.6}}, "Si_O_Si_bridges": 38, "oxygens_on_one_Si": 20, "O_O_bonds": 0}, "structure_from_the_learned_potentials": {"cell_angstrom": [10.5, 10.5, 28.0], "elements": "Si Si O O O Si O Si Si O O Si O O Si O O O O O O Si O O Si Si Si Si O O O Si O O O O Si O Si O O O O O Si O O O Si O O Si O Si O O Si O O O Si O Si O O O O O Si O Si O Hf O Hf O O O O O O O O O Hf Hf Hf Hf O O O O O O O Hf Hf Hf O O O O O Hf Hf O O O O Hf O Hf O O O Hf O Hf Hf O Hf O O Hf O O O O Hf Hf Hf O Hf O O O O O Hf O Hf O O O Mg Al O O O Al O Al O O Al O Mg Mg Mg O O O", "tags": "110100111011100001001011010000100110001000000011011111000101111100111011111111111121212121222112112221222221222212122122121212212121112121111222111111111111111111", "positions_angstrom": [[2.452, 1.894, 14.7], [5.582, 7.496, 9.344], [6.332, 1.3, 5.014], [6.777, 1.444, 12.624], [5.314, 8.679, 8.222], [4.929, 1.329, 5.868], [8.408, 10.449, 10.994], [8.657, 3.948, 10.289], [1.217, 8.985, 11.588], [9.841, 3.925, 6.741], [8.663, 2.518, 11.008], [4.383, 0.735, 16.602], [1.83, 5.772, 15.257], [1.359, 10.039, 5.261], [8.41, 9.022, 7.208], [3.289, 8.158, 5.441], [5.456, 6.79, 6.237], [5.518, 8.461, 10.763], [3.045, 9.826, 7.454], [9.927, 9.384, 6.779], [4.411, 6.43, 9.801], [8.284, 3.799, 7.203], [1.928, 5.256, 9.489], [7.283, 7.068, 14.361], [10.483, 0.13, 5.906], [6.664, 4.766, 12.225], [7.74, 1.018, 5.788], [6.879, 6.454, 6.932], [4.402, 2.863, 5.948], [0.426, 1.409, 6.776], [3.55, 0.829, 15.202], [3.821, 6.833, 6.22], [3.861, 0.31, 5.178], [9.036, 1.048, 13.317], [9.834, 6.342, 14.041], [8.003, 7.577, 6.603], [0.567, 2.962, 7.167], [3.082, 6.84, 7.698], [1.009, 3.997, 9.915], [7.867, 2.301, 6.775], [8.279, 9.181, 8.8], [9.19, 0.723, 5.035], [6.716, 6.516, 8.551], [3.444, 5.372, 5.594], [4.472, 10.071, 8.227], [1.948, 3.514, 6.593], [6.729, 9.446, 14.104], [4.259, 0.052, 9.734], [2.856, 9.693, 5.824], [5.325, 3.83, 12.166], [1.7, 3.048, 11.007], [3.319, 5.739, 8.836], [7.657, 4.977, 10.99], [6.736, 8.284, 15.253], [8.104, 3.951, 8.795], [0.556, 2.949, 8.786], [3.469, 4.04, 6.543], [0.114, 7.699, 16.871], [7.447, 10.14, 6.57], [5.869, 6.209, 12.258], [8.221, 1.248, 11.93], [2.752, 8.837, 11.012], [2.055, 3.636, 12.467], [4.501, 5.596, 14.413], [3.98, 4.497, 8.048], [5.157, 0.792, 7.402], [10.123, 4.707, 10.498], [8.419, 7.854, 11.302], [4.201, 9.604, 11.061], [7.414, 4.981, 6.507], [8.945, 9.07, 10.326], [0.083, 8.869, 10.354], [9.608, 9.625, 16.896], [0.999, 1.333, 14.658], [7.548, 1.435, 18.95], [2.077, 8.009, 19.117], [7.832, 2.573, 17.267], [6.344, 10.417, 19.019], [7.625, 8.63, 16.613], [2.303, 3.257, 15.611], [7.613, 4.34, 13.444], [6.146, 2.966, 19.105], [2.398, 9.584, 22.977], [7.332, 5.01, 16.659], [2.396, 2.9, 21.452], [9.277, 3.881, 17.654], [5.896, 8.148, 21.457], [8.264, 5.398, 14.922], [4.147, 6.745, 20.971], [6.344, 7.534, 18.955], [9.398, 9.58, 22.982], [7.646, 9.267, 21.165], [2.396, 1.523, 22.924], [9.317, 8.001, 19.308], [5.331, 7.847, 16.01], [4.149, 0.234, 22.549], [0.822, 7.556, 14.843], [7.176, 0.97, 14.75], [2.397, 6.774, 22.927], [0.647, 9.267, 21.162], [0.65, 6.746, 20.97], [5.909, 0.226, 16.298], [0.646, 4.017, 21.159], [5.897, 2.9, 21.452], [7.648, 0.233, 22.55], [2.394, 4.332, 22.978], [7.645, 6.747, 20.971], [3.954, 9.976, 17.557], [4.146, 1.496, 20.968], [7.647, 5.483, 22.55], [0.649, 1.495, 20.966], [9.397, 2.899, 21.451], [6.128, 2.601, 15.274], [5.898, 4.328, 22.981], [9.197, 0.256, 18.562], [4.146, 5.484, 22.552], [7.648, 1.495, 20.967], [3.73, 6.386, 15.922], [0.648, 5.483, 22.549], [9.397, 6.77, 22.924], [0.492, 1.361, 18.854], [4.147, 4.018, 21.164], [2.59, 8.089, 15.752], [9.397, 8.149, 21.456], [0.938, 10.412, 17.518], [4.15, 9.27, 21.16], [9.397, 1.519, 22.92], [9.843, 4.364, 15.757], [2.398, 8.15, 21.454], [5.837, 9.049, 17.803], [0.648, 0.234, 22.548], [0.952, 7.727, 12.61], [2.524, 3.601, 17.708], [0.532, 2.776, 17.443], [5.896, 9.578, 22.986], [8.712, 0.535, 15.841], [9.398, 4.33, 22.979], [9.076, 5.577, 18.689], [5.937, 3.52, 17.088], [9.376, 2.689, 19.371], [0.532, 6.84, 18.788], [5.898, 1.518, 22.919], [7.648, 4.018, 21.162], [5.894, 6.769, 22.927], [6.76, 8.032, 12.447], [4.386, 5.323, 12.736], [2.247, 2.511, 19.307], [3.024, 2.489, 13.226], [1.451, 5.21, 18.112], [0.918, 4.307, 15.0], [0.917, 10.342, 12.361], [0.02, 0.233, 13.807], [4.225, 2.192, 17.281], [10.346, 9.322, 14.86], [7.95, 6.85, 19.205], [4.467, 10.465, 12.331], [9.87, 6.639, 12.078], [2.274, 9.044, 17.468], [4.878, 1.854, 12.535], [2.802, 5.03, 12.218], [4.212, 4.852, 17.214], [0.747, 3.844, 13.343]]}, "structure_after_r2SCAN": {"cell_angstrom": [10.5, 10.5, 28.0], "elements": "Si Si O O O Si O Si Si O O Si O O Si O O O O O O Si O O Si Si Si Si O O O Si O O O O Si O Si O O O O O Si O O O Si O O Si O Si O O Si O O O Si O Si O O O O O Si O Si O Hf O Hf O O O O O O O O O Hf Hf Hf Hf O O O O O O O Hf Hf Hf O O O O O Hf Hf O O O O Hf O Hf O O O Hf O Hf Hf O Hf O O Hf O O O O Hf Hf Hf O Hf O O O O O Hf O Hf O O O Mg Al O O O Al O Al O O Al O Mg Mg Mg O O O", "tags": "110100111011100001001011010000100110001000000011011111000101111100111011111111111121212121222112112221222221222212122122121212212121112121111222111111111111111111", "positions_angstrom": [[2.445, 2.096, 14.769], [5.578, 7.502, 9.354], [6.332, 1.3, 5.014], [6.776, 1.564, 12.685], [5.314, 8.679, 8.222], [4.929, 1.329, 5.868], [8.288, 10.476, 11.013], [8.634, 3.958, 10.298], [1.218, 9.106, 11.648], [9.841, 3.925, 6.741], [8.663, 2.523, 11.009], [4.398, 0.913, 16.669], [1.857, 5.961, 15.364], [1.359, 10.039, 5.261], [8.41, 9.022, 7.208], [3.289, 8.158, 5.441], [5.456, 6.79, 6.237], [5.5, 8.486, 10.758], [3.045, 9.826, 7.454], [9.927, 9.384, 6.779], [4.411, 6.433, 9.801], [8.284, 3.799, 7.203], [1.914, 5.251, 9.465], [7.304, 7.206, 14.436], [10.483, 0.13, 5.906], [6.703, 4.85, 12.278], [7.74, 1.018, 5.788], [6.879, 6.454, 6.932], [4.402, 2.863, 5.948], [0.426, 1.409, 6.776], [3.528, 1.019, 15.284], [3.821, 6.833, 6.22], [3.861, 0.31, 5.178], [9.046, 1.08, 13.317], [9.857, 6.53, 14.244], [8.003, 7.577, 6.603], [0.567, 2.962, 7.167], [3.082, 6.84, 7.698], [0.981, 4.007, 9.923], [7.867, 2.301, 6.775], [8.279, 9.181, 8.8], [9.19, 0.723, 5.035], [6.716, 6.516, 8.551], [3.444, 5.372, 5.594], [4.472, 10.071, 8.227], [1.948, 3.514, 6.593], [6.76, 9.585, 14.167], [4.251, 0.07, 9.721], [2.856, 9.693, 5.824], [5.36, 3.922, 12.306], [1.679, 3.128, 11.068], [3.314, 5.739, 8.842], [7.583, 4.955, 10.956], [6.775, 8.436, 15.328], [8.104, 3.951, 8.795], [0.556, 2.949, 8.786], [3.469, 4.04, 6.543], [0.108, 7.894, 16.99], [7.447, 10.14, 6.57], [5.924, 6.301, 12.298], [8.192, 1.288, 11.96], [2.741, 8.911, 11.048], [2.075, 3.793, 12.492], [4.471, 5.817, 14.433], [3.98, 4.497, 8.048], [5.157, 0.792, 7.402], [10.093, 4.703, 10.469], [8.43, 7.912, 11.359], [4.205, 9.647, 11.065], [7.414, 4.981, 6.507], [8.921, 9.124, 10.358], [0.064, 9.011, 10.419], [9.647, 9.853, 16.988], [0.98, 1.571, 14.661], [7.614, 1.658, 19.078], [2.102, 8.16, 19.232], [7.906, 2.809, 17.406], [6.449, 10.615, 19.026], [7.662, 8.825, 16.676], [2.303, 3.454, 15.674], [7.734, 4.52, 13.455], [6.17, 3.138, 19.202], [2.427, 9.75, 23.108], [7.312, 5.234, 16.744], [2.425, 3.066, 21.583], [9.38, 4.07, 17.779], [5.924, 8.315, 21.588], [8.269, 5.525, 15.028], [4.175, 6.912, 21.102], [6.374, 7.743, 19.077], [9.426, 9.747, 23.113], [7.675, 9.434, 21.296], [2.424, 1.69, 23.055], [9.336, 8.173, 19.439], [5.373, 8.008, 16.087], [4.177, 0.401, 22.68], [0.846, 7.752, 15.036], [7.208, 1.127, 14.822], [2.425, 6.941, 23.058], [0.675, 9.434, 21.292], [0.678, 6.913, 21.101], [5.903, 0.394, 16.308], [0.675, 4.184, 21.29], [5.925, 3.067, 21.583], [7.676, 0.4, 22.681], [2.423, 4.499, 23.109], [7.674, 6.914, 21.102], [4.002, 10.166, 17.65], [4.174, 1.663, 21.099], [7.676, 5.65, 22.681], [0.678, 1.662, 21.097], [9.426, 3.066, 21.582], [6.244, 2.797, 15.38], [5.927, 4.495, 23.112], [9.246, 0.463, 18.647], [4.175, 5.65, 22.684], [7.677, 1.662, 21.098], [3.773, 6.565, 15.995], [0.676, 5.65, 22.68], [9.426, 6.937, 23.056], [0.551, 1.533, 18.987], [4.176, 4.184, 21.295], [2.623, 8.264, 15.911], [9.426, 8.316, 21.587], [0.989, 10.587, 17.638], [4.178, 9.437, 21.291], [9.425, 1.686, 23.051], [9.868, 4.5, 15.843], [2.426, 8.317, 21.586], [5.884, 9.228, 17.882], [0.676, 0.401, 22.679], [0.951, 7.884, 12.702], [2.527, 3.785, 17.799], [0.585, 2.897, 17.534], [5.925, 9.744, 23.117], [8.736, 0.749, 15.926], [9.426, 4.497, 23.11], [9.084, 5.758, 18.803], [5.98, 3.708, 17.202], [9.447, 2.88, 19.495], [0.539, 7.023, 18.93], [5.926, 1.684, 23.05], [7.676, 4.184, 21.293], [5.923, 6.936, 23.058], [6.769, 8.14, 12.523], [4.426, 5.435, 12.781], [2.285, 2.712, 19.412], [3.03, 2.652, 13.283], [1.383, 5.358, 18.205], [0.931, 4.523, 15.052], [0.978, 10.484, 12.404], [0.075, 0.391, 13.84], [4.253, 2.376, 17.34], [10.424, 9.54, 14.956], [7.964, 7.028, 19.338], [4.512, 10.532, 12.312], [9.87, 6.822, 12.3], [2.329, 9.226, 17.622], [4.868, 1.935, 12.583], [2.878, 5.137, 12.163], [4.221, 5.038, 17.285], [0.79, 4.114, 13.373]]}, "run_times": ["melt and quench of 2 cells with the learned potential PET-MAD, 64 runs (162 atoms): 2,383 to 5,736 s each on 4 vCPUs (AMD EPYC, Intel Xeon).", "r²SCAN relaxation, 128 runs (162 atoms): 90 to 1,083 s each on 16 vCPUs (AMD EPYC, Intel Xeon).", "HSE06 single point, 4 runs (162 atoms): 473 to 665 s each on 16 vCPUs (AMD EPYC, Intel Xeon)."]}